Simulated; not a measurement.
{"formula": "Na2Sr7Al6F34", "space_group": "C2/m", "property": "effective masses", "method": {"name": "r²SCAN without spin–orbit coupling or phonons, as the bare bands' conductivity masses, averaged over each edge's carriers at 300 K", "program": "The DFT code and BoltzTraP2 26.3.1", "known_error": "We have no test on bands as narrow as its holes', whose masses depend strongly on the functional, and whose real carriers often hop as small polarons, while in our tests the electrons' masses of 12 semiconductors were 8% off HSE06's."}, "notes": ["A carrier's mass is the harmonic mean over directions.", "The distance to the next band is the least at one k-point, among the states within 0.1 eV of the edge.", "A density-of-states mass gives the effective density of states at 300 K, and can lie under the conductivity mass where a band isn't parabolic.", "Values are capped at 50 mₑ. A heavier mass is only rough, and the interpolation's noise can make it far too light.", "Coordinates of k are in the reciprocal axes of the conventional cell.", "The remaining notes are on the crystal's structure and ground state.", "The gap of a halide in r²SCAN is typically 25 to 35% too narrow, by our tests."], "values": {"electron_mass_mₑ": 0.55, "electron_masses_by_direction_mₑ": {"at 10° from c": 0.53, "along b": 0.55, "at 10° from the normal to the bc plane": 0.56}, "electron_density_of_states_mass_mₑ": 0.54, "effective_density_of_conduction_states_at_300_K_per_cm3": 1e+19, "conduction_bottom_at": "Γ", "distance_to_the_next_conduction_band_eV": 1.41, "hole_mass_mₑ": 26, "hole_masses_by_direction_mₑ": {"at 30° from the normal to the ab plane": 11, "at 8° from [10−1]": "over 50", "along b": "over 50"}, "hole_density_of_states_mass_mₑ": 16, "effective_density_of_valence_states_at_300_K_per_cm3": 1.7e+21, "valence_top_at": "zone-boundary point k = (1, 0, 0)", "distance_to_the_next_valence_band_eV": 0.0}, "structure": {"cell": {"a": 16.051, "b": 10.803, "c": 7.238, "beta": 101.16}, "sites": [["Na", "2a", 0, 0, 0], ["Na", "2c", 0, 0, 0.5], ["Sr", "2b", 0, 0.5, 0], ["Sr", "4i", 0.2387, 0, 0.8744], ["Sr", "8j", 0.1452, 0.1993, 0.302], ["Al", "4i", 0.3304, 0, 0.4552], ["Al", "8j", 0.1102, 0.2572, 0.7994], ["F", "4i", 0.0767, 0, 0.2807], ["F", "4i", 0.254, 0, 0.2346], ["F", "4i", 0.3966, 0, 0.6847], ["F", "8j", 0, 0.2804, 0.797], ["F", "8j", 0.0944, 0.1486, 0.6092], ["F", "8j", 0.1062, 0.3826, 0.6278], ["F", "8j", 0.1157, 0.1297, 0.9647], ["F", "8j", 0.1311, 0.3678, 0.9954], ["F", "8j", 0.2221, 0.2404, 0.8122], ["F", "8j", 0.2326, 0.383, 0.4583]], "relaxed_in": "r²SCAN", "starting_structure": "a measured one from the Crystallography Open Database"}, "ground_state": {"method": "r²SCAN", "program": "dft", "energy_above_hull_meV_per_atom": 0, "magnetic_order": "none"}, "notes_on_the_results": {"notes": ["Holes, whose edge lies at the zone-boundary point k = (1, 0, 0): 10.9 mₑ at 30° from the normal to the ab plane, 58 at 8° from [10−1] and 140 along b, with a harmonic mean of 25.8. Their density-of-states mass, with all bands and valleys, is 16.4 mₑ. At the edge's own wavevector, the next band lies 0.05 eV lower. Among the states within 0.1 eV of the edge, that vertical distance falls to zero."]}, "run_times": {"this_property": ["r²SCAN single point with band energies, 5 runs (49 atoms, 18 k-points): from 24 s (bands at 32 k-points) to 2.8 min (bands at 320 k-points) on 16 vCPUs (AMD EPYC), summing to 7.1 min.", "BoltzTraP2, band interpolation and Boltzmann transport (49 atoms, 16 bands, 299 irreducible k-points): 4 s on 4 vCPUs (AMD EPYC).", "Together these used 1.9 vCPU-hours."]}}